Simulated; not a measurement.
{"formula": "YCdCr2O8", "space_group": "I-4m2", "property": "band gap", "method": {"name": "HSE06, without phonons or spin–orbit coupling", "program": "dft", "known_error": "In our tests on 44 magnetic insulators of 3d metals, HSE06 missed the measured gap, mostly an edge of absorption, by 0.7 eV on average, and was usually too wide."}, "notes": ["The least direct gap is taken within one spin.", "HSE06 can hold up moments and open a false gap in a compound that is really a metal, as many with one d electron or a mixed valence are.", "Coordinates of k are in the reciprocal axes of the conventional cell.", "The remaining notes are on the crystal's structure and ground state.", "r²SCAN+U can choose the wrong magnetic order, or give one to a crystal that really has none."], "caution": "The crystal's structure or ground state is in some doubt; see the notes after the results.", "structure": {"cell": {"a": 7.112, "c": 6.234}, "sites": [["Y", "2a", 0, 0, 0], ["Cd", "2c", 0, 0.5, 0.25], ["Cr", "2b", 0, 0, 0.5], ["Cr", "2d", 0, 0.5, 0.75], ["O", "8i", 0.1803, 0, 0.6654], ["O", "8i", 0.3114, 0, 0.0855]], "relaxed_in": "r²SCAN+U (U = 1 eV on Cr)", "starting_structure": "a calculated one from the Alexandria database"}, "values": {"band_gap_eV": 1.47, "gap_type": "indirect", "valence_top_at": "zone-boundary point k = (0.5, 0.5, 0.5)", "conduction_bottom_at": "Γ", "least_direct_gap_eV": 1.71, "least_direct_gap_at": "Γ", "sizes_of_the_largest_moments_within_atomic_spheres_μB": {"Cr": 0.78}}, "ground_state": {"method": "r²SCAN+U", "program": "dft", "energy_above_hull_meV_per_atom": 26, "band_gap_eV": 0.0, "magnetic_order": "ferromagnetic", "kind_of_order_is_decided_in_this_method": false}, "notes_on_the_results": {"notes": ["Both edges belong to the majority spin.", "The structure was relaxed as a metal's, since r²SCAN+U leaves it no gap.", "The remaining notes are on the crystal's structure and ground state.", "The magnetic order is undecided, since the lowest states are too close to rank with confidence.", "The gap depends on the order: in r²SCAN+U and on the same k-points, another state, with opposed spins and no net moment, has a gap of 0.26 eV.", "The Cr ions lie on a symmetry axis and, by a rough count from the net moment, may have their d level partly filled, and no run started from a Jahn–Teller distortion that alternates from ion to ion. So r²SCAN+U could have missed a gap that needs such a distortion, or an order of the orbitals or charges.", "The crystal comes out as a metal with its U, which suits insulators: a U favours moments, and an order of charges or orbitals that would open a gap can be missed."]}, "run_times": {"this_property": ["HSE06 single point with band energies, 2 runs (12 atoms, 5×5×5 k-mesh, spin-polarised): 90 s (bands at 3 k-points) and 2.2 min (bands at 4 k-points) on 16 vCPUs (Intel Xeon)."]}}